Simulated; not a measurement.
{"property": "capture of carriers at a defect's level", "host": "monoclinic HfO₂", "formula": "HfO2", "space_group": "P2_1/c", "defect": "In on a site of Hf next to N on a site of O", "symbol": "In_Hf–N_O", "level": "(+1/0)", "lies_on": "site 2 of O's 2 kinds (3 Hf at a mean 2.08 Å in the crystal)", "series": ["Capture at the levels of In_Hf–N_O in monoclinic HfO₂", "Capture at the (+1/0) level of In_Hf in monoclinic HfO₂, alone and with a neighbouring defect", "Capture at the (+1/0) level of N_O in monoclinic HfO₂, alone and with a neighbouring defect"], "method": "Every value is calculated by DFT, and not measured, in our plane-wave PAW DFT code. Each is under its method's name: the screened hybrid HSE06; DD-r²SCAN, which is r²SCAN with a share of 1/ε∞ = 0.22 of unscreened exact exchange; the middle-range hybrid HISS; or plain r²SCAN, whose gap is too narrow. The cell has 144 sites, on r²SCAN's lattice, with one mean-value k-point and smooth cutoffs centred on 510 eV (HSE06 and HISS) and 540 eV (DD-r²SCAN and r²SCAN). Each charge's start came from a search of many sites, shapes and spins in r²SCAN and HSE06, on an earlier build. HSE06 relaxed those starts. To find two states that a downhill path joins, one charge's structure is then given the other charge and relaxed. Each method relaxed both states at those spins, and followed each along the line through the minima, with closed shells kept unpolarised. Lower electronic states were searched for at both minima's structures, and not at the other points. The points take a looser SCF tolerance than the default, which moved a test's energy by under 0.2 meV. Where the carrier leaves its orbital on the defect, the difference of the two curves is extended as a straight line. Levels have Kumagai and Oba's correction (Phys. Rev. B 89, 195205), and count from that method's own band edges. The ions beyond the cell are added, as a second vibration that a point charge displaces, to the relaxation energies, Huang–Rhys factors, light, barriers and cross-sections. Cross-sections follow Alkauskas, Yan and Van de Walle (Phys. Rev. B 90, 075202), on each method's anharmonic curves. All take HSE06's electron–phonon coupling with the bands within 26 meV of the edge, uncorrected for the cell's charge, and a point charge's Sommerfeld factor at HSE06's harmonic mean mass. That analysis is by our own code. There is no spin–orbit coupling, dispersion term, vibrational entropy or narrowing of the gap by vibrations.", "lab_check": {"result": "This kind missed most of the marks that were set before it was compared with measurements. Only its levels passed. The figures are HSE06's, mostly for Si, Ge and GaN, and no gate oxide or silicon nitride was checked.", "levels": "Passed in HSE06 and DD-r²SCAN, and missed in the other two. 55 of 57 were found, and missed by 0.13 eV on average (10% of the gap), and by up to 0.67. DD-r²SCAN's missed by 0.13, HISS's by 0.18 and r²SCAN's by 0.28. Differences within a host missed by 0.14 eV, which is 90% of their mean size, though those over 0.2 eV had the right sign in 93% of pairs. The only three in oxides (Ga₂O₃ and ZnO) were all about 0.4 eV too shallow (34 to 71% of their depth). HSE06's gaps of GaN and AlN are 8% too narrow, and the other hybrids' 5 to 16% too wide. Oxides' gaps may be further off.", "relaxation_energies": "Missed. 20 were too large by 0.17 eV on average (53% of the measured mean), as an offset and not a factor, and the other hybrids' were larger still. In GaN about 0.07 eV of that comes from how the measured ones are defined. Changes within a host were good to 28%, and those over 0.1 eV had the right sign in 96% of pairs. Ten phonon energies were 37% too low, largely as they leave out the ions beyond the cell.", "light": "Missed. All 16 energies were too low, by 0.45 eV on average (17%; DD-r²SCAN's missed by 12% and HISS's by 11%) and by up to 1.3 in ZnO, though changes over 0.2 eV within a host all had the right sign. Ten widths in GaN were within 11% on average, but their order was unreliable.", "cross_sections": "Missed badly. 30 of 44 got a value. The 16 that release under three times their relaxation energy were off by a median factor of 10, and by up to 10⁵. The other 14 were off by a median factor of about 6,000, and by up to 10¹⁰ or more, nearly all too low, as were all 7 at attractive centres.", "barriers": "Missed. The cross-sections' own had a value for only 11, which missed by 0.02 eV on average, or as much as their size. Of the 16 classical barriers on the curves, 8 were under 0.1 eV, and the rest were 0.12 to 2.3 eV. So a high barrier or a small cross-section here doesn't show that the real capture is slow."}, "known_error": "A random sample, of 69 levels of 25 defects, was repeated in HSE06 in a cell about twice as large, at one k-point. In gaps over 2 eV the levels moved by 0.3% of the gap on average, the relaxation energies by 1.5% of their mean and the barriers by 5% of theirs. In narrower gaps those were 1.3%, 7% and 27%, the last mostly in a few cases. Cross-sections typically moved under twofold, but at worst by over 10⁵ (in Ge). By the later, fuller set of those repeats, about one in nine distances between the minima, and one in seven Huang–Rhys factors, moved by 10% or more. Searching 26 crossings in all coordinates changed their barriers by about 20% of their mean, and lowered 5 by over 0.1 eV. In a small cell, VASP's HSE06 repeated 172 sums of the two relaxation energies to 0.3% of their mean in the wider gaps, and to 0.5% in the narrower. In one more it ended in another electronic state, and was 55% higher. A barrier that rests on an extended curve is rough. Searching 61 defects again, with three times the random moves, found a lower state at 7 of their 183 stable charges (4%).", "definitions": "Q is the mass-weighted distance along the straight line from the higher charge's minimum (x = 0) to the lower's (x = 1). A charge's relaxation energy is its energy at the other's structure above its own minimum. Its phonon energy is from the cell's curvature along Q about that minimum, and its Huang–Rhys factor counts the phonons in its relaxation. A barrier on the curves is the least classical energy at which the two states meet, with the carrier at its band's edge. Tunnelling or a crossing off the line can make a real activation energy far lower, and a repulsive centre's field adds to it. Marcus's is (released − λ)²/4λ, for the mean relaxation energy λ, where the two are within twofold. A capture is inverted if it releases more than the final charge's relaxation energy. Light's energies are vertical ones, between the level and that band's edge. They're given where they lie in the gap and both charges keep the carrier on the defect, and don't show that it glows. A width is at half height, for a Gaussian. It takes one vibration along the line for all those in the cell, and so is narrower than they would give wherever soft and stiff ones both take part. A cross-section is for direct capture by many phonons alone, into one final structure, and is the coefficient over √(3kT/m), with the density-of-states mass. It leaves out capture through excited or hydrogen-like states, other vibrations, Auger capture and light, so a real one can be far larger. The carrier is taken to be in its band, though many oxides trap holes by themselves. A host's atom between the sites, with an empty site beside it, has sometimes just swung aside by about 1 Å, with its bonds whole. A small v is a vacancy.", "notes_with_values_in_HSE06_unless_they_name_another_method": ["In this host HSE06 traps a hole with no defect, about 0.11 eV from its band's edge. So a defect binds one only by as much as its level is deeper than that.", "Some of these results are doubtful; see the notes after them."], "band_gap_eV": {"HSE06": 5.72, "DD-r²SCAN": 6.58, "HISS": 6.58, "r²SCAN": 4.59}, "level_above_valence_band_eV": {"HSE06": 2.25, "DD-r²SCAN": 2.76, "HISS": 2.91, "r²SCAN": 1.45}, "distance_between_the_minima_u½Å": {"HSE06": 4.88, "DD-r²SCAN": 4.78, "HISS": 4.74, "r²SCAN": 4.8}, "longest_move_of_an_atom_Å": {"HSE06": 0.45, "DD-r²SCAN": 0.43, "HISS": 0.42, "r²SCAN": 0.45}, "part_of_each_relaxation_energy_from_ions_beyond_the_cell_eV": 0.28, "states": [{"charge": 1, "net_spin_μB": 1, "structure_in_HSE06": "One N lies 0.91 Å from a 3-fold site of O, with 1 O at 1.38 Å and 2 Hf at 2.14 to 2.25 Å. One In lies on a 7-fold site of Hf, with 6 O at 2.08 to 2.31 Å. Those two atoms are 3.10 Å apart.", "relaxation_is_a_rough_one_from_an_extended_curve_in": "r²SCAN", "relaxation_energy_eV": {"HSE06": 1.74, "DD-r²SCAN": 1.77, "HISS": 1.83, "r²SCAN": 1.56}, "phonon_energy_meV": {"HSE06": 22, "DD-r²SCAN": 23, "HISS": 24, "r²SCAN": 22}, "Huang_Rhys_factor": {"HSE06": 68.0, "DD-r²SCAN": 68.0, "HISS": 69.0, "r²SCAN": 62.0}}, {"charge": 0, "net_spin_μB": 0, "structure_in_HSE06": "One N lies between the sites, with 1 O at 1.50 Å and 3 Hf at 2.13 to 2.45 Å. One In lies on a 7-fold site of Hf, with 6 O at 2.06 to 2.29 Å. A 3-fold site of O is empty, 1.26 Å from the N and 2.27 Å from the In. Those two atoms are 3.33 Å apart.", "relaxation_energy_eV": {"HSE06": 1.36, "DD-r²SCAN": 1.39, "HISS": 1.41, "r²SCAN": 1.3}, "phonon_energy_meV": {"HSE06": 24, "DD-r²SCAN": 24, "HISS": 24, "r²SCAN": 23}, "Huang_Rhys_factor": {"HSE06": 48.0, "DD-r²SCAN": 50.0, "HISS": 50.0, "r²SCAN": 47.0}}], "electron_capture": {"reaction": "In_Hf–N_O(+1) + e⁻ → In_Hf–N_O(0)", "centre": "attractive", "energy_released_eV": {"HSE06": 3.47, "DD-r²SCAN": 3.82, "HISS": 3.67, "r²SCAN": 3.13}, "Marcus's_barrier_eV": {"HSE06": 0.6, "DD-r²SCAN": 0.79, "HISS": 0.65, "r²SCAN": 0.5}, "emitted_light_eV": {"HSE06": 2.11, "DD-r²SCAN": 2.43, "HISS": 2.26, "r²SCAN": 1.83}, "its_width_at_0_K_eV": {"HSE06": 0.45, "DD-r²SCAN": 0.46, "HISS": 0.47, "r²SCAN": 0.45}, "absorbed_light_that_frees_the_carrier_eV": {"HSE06": 5.21, "DD-r²SCAN": 5.6, "HISS": 5.5}, "doubts_on_the_cross_section": "An attractive centre often captures much faster through its hydrogen-like states.", "direct_multiphonon_cross_section_at_300_K_cm²": {"HSE06": "under 1e-24", "DD-r²SCAN": "under 1e-24", "HISS": "under 1e-24", "r²SCAN": 8.8e-23}, "in_HSE06": {"coupling_eV_per_u½Å": 0.022, "coupling_taken_at": "In_Hf–N_O(0)", "Sommerfeld_factor_at_300_K": 10.0}}, "hole_capture": {"reaction": "In_Hf–N_O(0) + h⁺ → In_Hf–N_O(+1)", "centre": "neutral", "energy_released_eV": {"HSE06": 2.25, "DD-r²SCAN": 2.76, "HISS": 2.91, "r²SCAN": 1.45}, "barrier_rests_on_an_extended_curve_in": "HSE06, DD-r²SCAN, HISS and r²SCAN", "barrier_on_the_curves_eV": {"HSE06": 0.04, "r²SCAN": 0.0}, "Marcus's_barrier_eV": {"HSE06": 0.08, "DD-r²SCAN": 0.22, "HISS": 0.26, "r²SCAN": 0.0}, "emitted_light_eV": {"HSE06": 0.51, "DD-r²SCAN": 0.98, "HISS": 1.08}, "its_width_at_0_K_eV": {"DD-r²SCAN": 0.57, "HISS": 0.59}, "absorbed_light_that_frees_the_carrier_eV": {"HSE06": 3.61, "DD-r²SCAN": 4.15, "HISS": 4.32, "r²SCAN": 2.76}, "direct_multiphonon_cross_section_at_300_K_cm²": {"HSE06": 4.1e-17, "DD-r²SCAN": 1.9e-18, "HISS": 1.1e-18, "r²SCAN": 1.3e-16}, "its_range_among_the_hybrids_in_decades": 1.6, "in_HSE06": {"coupling_eV_per_u½Å": 0.0014, "coupling_taken_at": "In_Hf–N_O(+1)", "Sommerfeld_factor_at_300_K": 1.0, "coefficient_at_300_K_cm³_per_s": 2.7e-10, "cross_section_cm²": {"150 K": 3.9e-17, "450 K": 4.2e-17}, "its_activation_energy_near_300_K_eV": 0.0}}, "agreement_between_methods": {"the_level_lies": {"in the gap's lower half": "HSE06, DD-r²SCAN, HISS and r²SCAN"}, "the_lower_barrier_on_the_curves_is": {"the hole's": "HSE06, DD-r²SCAN, HISS and r²SCAN"}, "the_electron's_capture_is": {"inverted": "HSE06, DD-r²SCAN, HISS and r²SCAN"}, "the_hole's_capture_is": {"inverted": "HSE06, DD-r²SCAN and HISS", "not inverted": "r²SCAN"}, "range_of_λ_among_the_hybrids_as_percent_of_its_mean": 5}, "atoms_in_HSE06": {"orbital_that_takes_the_carrier": "By Löwdin's projections at x = 0.5 and one k-point, which can make like atoms differ, it has 64% on N1 (mostly p) and 9% on O1 (mostly p), and 2% on the half of the atoms that is furthest from the defect.", "bonds_and_near_distances_that_change_most_Å_from_+1_to_0": ["Hf4–N1 3.077 → 2.452", "Hf4–O1 2.267 → 2.115", "Hf4–O11 2.104 → 2.245", "Hf3–O1 2.247 → 2.124", "O1–N1 1.379 → 1.502", "O1–Hf1 2.290 → 2.181"], "columns": "atom | place at x = 0, in Å from the defect's middle | move to x = 1, in Å | moments at x = 0 and 1, in μB | Bader charges likewise", "nearest_atoms": ["N1 | 0.39 0.39 1.45 | -0.24 -0.21 0.32 | 0.68 0.00 | -0.51 -0.97", "In1 | -0.39 -0.39 -1.45 | -0.01 0.01 -0.02 | 0.00 0.00 | 2.02 2.01", "O1 | 0.22 0.82 2.75 | -0.10 0.27 0.22 | 0.13 0.00 | -0.91 -1.00", "O3 | 0.77 1.26 -2.02 | 0.00 0.02 -0.01 | 0.00 0.00 | -1.34 -1.35", "O4 | -1.07 -1.81 -2.84 | -0.01 0.00 -0.01 | 0.00 0.00 | -1.38 -1.38", "Hf1 | -0.96 2.03 1.21 | 0.06 -0.07 0.04 | 0.02 0.00 | 2.70 2.68", "Hf2 | 2.21 -0.79 0.89 | -0.15 0.06 0.07 | 0.02 0.00 | 2.74 2.74", "O8 | 0.88 2.93 1.52 | 0.06 -0.01 -0.04 | 0.03 0.00 | -1.36 -1.38", "O10 | 0.93 -2.25 1.55 | 0.04 -0.12 -0.05 | 0.03 0.00 | -1.34 -1.35", "Hf3 | 1.76 2.32 3.40 | 0.01 0.03 0.01 | 0.02 0.00 | 2.76 2.76", "Hf4 | -1.31 -0.39 3.90 | 0.11 0.02 -0.15 | 0.01 0.00 | 2.77 2.75", "O11 | -2.32 -1.82 5.06 | 0.01 -0.01 -0.03 | 0.00 0.00 | -1.40 -1.41"]}, "curves_in_HSE06": {"columns": "x | Q in u½Å | the cell's energy in eV above its own minimum, of In_Hf–N_O(+1) | of In_Hf–N_O(0). Brackets mark a point that the curve leaves out, as one charge's electrons are changing their state there or before it, and a dash one that wasn't obtained.", "points": ["-1.30 | -6.34 | 2.614 | 5.135", "-0.97 | -4.73 | 1.413 | 3.709", "-0.64 | -3.14 | 0.608 | 2.601", "-0.31 | -1.53 | 0.141 | 1.726", "0.00 | 0.00 | 0.000 | 1.078", "0.25 | 1.22 | 0.089 | 0.658", "0.50 | 2.44 | 0.358 | 0.322", "0.75 | 3.66 | 0.811 | 0.090", "1.00 | 4.88 | 1.453 | 0.000", "1.32 | 6.45 | (2.360) | 0.199", "1.54 | 7.53 | – | 0.648", "1.76 | 8.57 | – | 1.459", "1.95 | 9.52 | – | 2.670"]}, "host_crystal": {"primitive_cell_Å": ["5.1136 0.0000 -0.0068", "0.0000 5.1816 0.0000", "-0.8647 0.0000 5.2237"], "supercell_matrix": [[-1, 2, -1], [1, 2, 1], [2, -1, -1]], "nearest_image_Å": 12.4, "means_over_directions_in_r²SCAN": {"optical_permittivity": 4.55, "static_permittivity": 17.6, "mean_longitudinal_optical_phonon_meV": 83}, "masses_of_one_band_and_valley_in_HSE06": {"electron": {"density_of_states": 1.6, "harmonic_mean": 1.3}, "hole": {"density_of_states": 3.1, "harmonic_mean": 2.7}}}, "notes_on_the_results": {"notes_with_values_in_HSE06_unless_they_name_another_method": ["In In_Hf–N_O(0), N has left its site.", "In_Hf–N_O(0) is never the lowest charge (a negative U), by at least 0.13 eV: +1 and -2 are equal at 2.12 eV from the valence band's edge, though their lowest states and its own aren't all on one kind of site."]}, "run_times": ["HSE06 relaxation and search for lower electronic states in our DFT code, 3 runs (144 atoms): 33 to 40 s each on one H100.", "HSE06 in our DFT code: both charges' relaxations, the points of both curves, and the searches for lower electronic states (144 atoms): 250 s on one H100.", "HSE06 relaxation of the perfect supercell, and band edges in the primitive cell, in our DFT code (144 atoms): 19 s on one H200.", "HSE06 electron–phonon couplings with the band edges in our DFT code (144 atoms): 191 s on one H100.", "DD-r²SCAN in our DFT code: both charges' relaxations, the points of both curves, and the searches for lower electronic states (144 atoms): 290 s on one H100.", "DD-r²SCAN relaxation of the perfect supercell, and band edges in the primitive cell, in our DFT code (144 atoms): 17 s on one H200.", "HISS in our DFT code: both charges' relaxations, the points of both curves, and the searches for lower electronic states (144 atoms): 354 s on one H100.", "HISS relaxation of the perfect supercell, and band edges in the primitive cell, in our DFT code (144 atoms): 49 s on one H200.", "r²SCAN in our DFT code: both charges' relaxations, the points of both curves, and the searches for lower electronic states (144 atoms): 1,199 s on 32 vCPUs (AMD EPYC 9755).", "r²SCAN relaxation of the perfect supercell, and band edges in the primitive cell, in our DFT code (144 atoms): 20 s on 32 vCPUs (AMD EPYC)."]}